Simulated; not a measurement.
{"formula": "SrRhPdGa2", "space_group": "I-4m2", "property": "Bader charges", "method": {"name": "r²SCAN, with Bader's analysis of the density", "program": "our DFT code", "known_error": "In our tests on over 100 crystals, our DFT code's and VASP's mean charges of an element differed by 0.01 e in the median, and by about 0.3 e at most, in perchlorates, where our DFT code's match a calculation with all the electrons."}, "notes": ["A Bader charge is not an oxidation state: in a salt it's usually smaller, and in an alloy it also counts how the atoms share the space.", "Our own script averages the atoms' charges, and gives any maximum of the density on a bond between two like atoms of a non-metal or metalloid to those atoms.", "Electrons between the atoms, as in an electride, count as an atom's unless the density has a maximum there."], "values": {"mean_charges_e": {"Sr": 1.4, "Rh": -0.75, "Pd": -0.71, "Ga": 0.03}, "mean_basin_volumes_Å3": {"Sr": 18.5, "Rh": 21.7, "Pd": 21.2, "Ga": 18.2}}, "structure": {"cell": {"a": 4.252, "c": 10.811}, "sites": [["Sr", "2a", 0, 0, 0], ["Rh", "2c", 0, 0.5, 0.25], ["Pd", "2d", 0, 0.5, 0.75], ["Ga", "4e", 0, 0, 0.3689]], "relaxed_in": "r²SCAN", "starting_structure": "a calculated one from the Alexandria database"}, "ground_state": {"method": "r²SCAN", "program": "our DFT code", "energy_above_hull_meV_per_atom": 20, "magnetic_order": "none"}, "run_times": {"this_property": ["Our DFT code, r²SCAN single point with Bader charges (5 atoms, 864 k-points): 23 s on 4 vCPUs (AMD EPYC)."]}}